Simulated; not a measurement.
{"formula": "MoMn2P12", "space_group": "C2/c", "property": "electric field gradients and quadrupole couplings", "method": {"name": "r²SCAN", "program": "dft", "known_error": "In our tests on 74 crystals, 83 quadrupole couplings of various elements lay typically 10% from the measured ones, and within 25% four times in five, though small ones can be far off."}, "notes": ["The gradients are for atoms at rest. Vzz is the tensor's principal value of largest size. A coupling is the size of eQVzz/h, for the isotope's tabulated quadrupole moment Q (Stone, IAEA, INDC(NDS)-0833, 2021). A site's number counts its element's sites in the structure's order."], "caution": "Some of these results are doubtful; see the notes after them.", "values": {"sites": {"Mo": {"Vzz_1e21_V_per_m2": -6.8, "asymmetry": 0.06, "isotope": "95Mo", "quadrupole_coupling_size_MHz": 3.62, "highest_NQR_line_MHz": 1.08}, "Mn": {"Vzz_1e21_V_per_m2": -5.31, "asymmetry": 0.86, "Vzz_axis": "towards a neighbouring P", "isotope": "55Mn", "quadrupole_coupling_size_MHz": 42.4, "highest_NQR_line_MHz": 11.5}, "P1": {"Vzz_1e21_V_per_m2": -7.65, "asymmetry": 0.58}, "P2": {"Vzz_1e21_V_per_m2": -3.91, "asymmetry": 0.23}, "P3": {"Vzz_1e21_V_per_m2": -8.48, "asymmetry": 0.45}, "P4": {"Vzz_1e21_V_per_m2": -6.48, "asymmetry": 0.67}, "P5": {"Vzz_1e21_V_per_m2": 5.93, "asymmetry": 0.49}, "P6": {"Vzz_1e21_V_per_m2": -6.46, "asymmetry": 0.26}}}, "structure": {"cell": {"a": 15.977, "b": 5.72, "c": 10.572, "beta": 115.95}, "sites": [["Mo", "4e", 0, 0.1952, 0.25], ["Mn", "8f", 0.1806, 0.3093, 0.0458], ["P", "8f", 0.0332, 0.4548, 0.9266], ["P", "8f", 0.0616, 0.1399, 0.6668], ["P", "8f", 0.1165, 0.0518, 0.5046], ["P", "8f", 0.1532, 0.325, 0.241], ["P", "8f", 0.1781, 0.3239, 0.8366], ["P", "8f", 0.2271, 0.323, 0.5751]], "relaxed_in": "r²SCAN", "starting_structure": "a calculated one from the Materials Project"}, "ground_state": {"method": "r²SCAN", "program": "dft", "energy_above_hull_meV_per_atom": 11, "magnetic_order": "none"}, "notes_on_the_results": {"notes": ["By Löwdin's projections, Mn's d orbitals hold 6.23 electrons, and dxy + dx²−y² − (dxz + dyz)/2 − dz² is −0.25, with z along the axis of Vzz. These counts move charge from anions to cations, so they compare only between sites with like neighbours, and to about 0.03 electron. A positive imbalance makes Vzz more positive, but uneven p orbitals, which aren't counted, often outweigh it.", "Where the asymmetry is near 1, Vzz's sign and axis say little.", "The remaining notes are on the crystal's structure and ground state.", "In r²SCAN, a gap as narrow as this crystal's is often half the real one, or less."]}, "run_times": {"this_property": ["r²SCAN single point with electric field gradients (30 atoms, 108 k-points): 12 s on 16 vCPUs (AMD EPYC).", "r²SCAN single point (30 atoms, 108 k-points): 22 s on 16 vCPUs (AMD EPYC).", "Together these used 9.1 vCPU-minutes."]}}